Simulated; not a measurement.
{"formula": "Ba4Y2Cu5PdO14", "space_group": "Fmmm", "property": "Bader charges", "method": {"name": "r²SCAN+U (U = 3 eV on Cu), with Bader's analysis of the density", "program": "our DFT code", "known_error": "In our tests on over 100 crystals, our DFT code's and VASP's mean charges of an element differed by 0.01 e in the median, and by about 0.3 e at most, in perchlorates, where our DFT code's match a calculation with all the electrons."}, "notes": ["Sites are numbered by element in the order of the structure's list, and are given only where an element's atoms differ by 0.05 e or more.", "A Bader charge is not an oxidation state: in a salt it's usually smaller, and in an alloy it also counts how the atoms share the space.", "Our own script averages the atoms' charges, and gives any maximum of the density on a bond between two like atoms of a non-metal or metalloid to those atoms.", "Electrons between the atoms, as in an electride, count as an atom's unless the density has a maximum there.", "The remaining notes are on the crystal's structure and ground state.", "r²SCAN+U can choose the wrong magnetic order, or give one to a crystal that really has none."], "caution": "The crystal's structure or ground state is in some doubt; see the notes after the results.", "values": {"mean_charges_e": {"Ba": 1.57, "Y": 2.24, "Cu": 1.12, "Pd": 0.95, "O": -1.24}, "charges_of_unlike_sites_e": {"O1": -1.11, "O2": -1.21, "O3": -1.15, "O4": -1.3, "O5": -1.3}, "mean_basin_volumes_Å3": {"Ba": 22.0, "Y": 11.9, "Cu": 10.0, "Pd": 17.5, "O": 12.3}}, "structure": {"cell": {"a": 7.685, "b": 7.786, "c": 23.492}, "sites": [["Ba", "16j", 0.25, 0.25, 0.0945], ["Y", "8f", 0.25, 0.25, 0.25], ["Cu", "4a", 0, 0, 0], ["Cu", "8i", 0, 0, 0.1798], ["Cu", "8i", 0, 0, 0.3197], ["Pd", "4b", 0, 0, 0.5], ["O", "8h", 0, 0.242, 0], ["O", "8i", 0, 0, 0.0789], ["O", "8i", 0, 0, 0.417], ["O", "16m", 0, 0.2497, 0.1893], ["O", "16n", 0.2496, 0, 0.1895]], "relaxed_in": "r²SCAN+U (U = 3 eV on Cu)", "starting_structure": "a calculated one from the Alexandria database"}, "ground_state": {"method": "r²SCAN+U", "program": "our DFT code", "energy_above_hull_meV_per_atom": 27, "magnetic_order": "ferrimagnetic", "kind_of_order_is_decided_in_this_method": false}, "notes_on_the_results": {"notes": ["The remaining notes are on the crystal's structure and ground state.", "The magnetic order is undecided, since the lowest states are too close to rank with confidence.", "The crystal comes out as a metal with its U, which suits insulators: a U favours moments, and an order of charges or orbitals that would open a gap can be missed."]}, "run_times": {"this_property": ["Our DFT code, r²SCAN+U single point with Bader charges (26 atoms, 400 k-points, spin-polarised): 2.1 min on 16 vCPUs (AMD EPYC)."]}}